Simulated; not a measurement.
{"step": "cyclo[C(CHCH2)CHCHCHCH]* → cyclo[C(CCH2)CHCHCHCH]* + H*", "face": "IrAl(110)", "about": "Part of a network of reactions for the thermal atomic layer deposition of IrAl on itself. The slab was cut from the crystal at rev-vdW-DF2's lattice (a = 3.006 Å), and is 6.5 Å thick, with its lowest 50% of atoms held and Al and Ir outermost. In rev-vdW-DF2 it had the lowest surface energy, by only 1 to 3%, of 8 endings of 5 low-index faces that aren't polar, each in its smallest cell, at chemical potentials midway between those of the film's equilibria with its two neighbouring solids. In rev-vdW-DF2's tests of this slab with Cl, CO and an adatom, a finer k-mesh than the energies' moved an energy of adsorption by up to 0.04 eV (2.2%), a wider cell (where the site was the same) by 0.02 eV (1.0%), and more held layers by 0.08 eV (4.1%), where the percentages are of those energies' mean size.", "method": "Plane-wave PAW DFT in our DFT code. rev-vdW-DF2 made the structures and vibrations, from starts that learned potentials proposed, and r²SCAN+rVV10, optB88-vdW and RPBE are single points on those structures. optB88-vdW is close kin to rev-vdW-DF2, so their agreement shows little, and RPBE has no dispersion, so it binds large fragments too weakly. A star marks what is adsorbed. Each fragment is alone in its cell on a clean face, where a film that grows is crowded and rough. Energies are electronic, with no zero-point energy unless they say so. The slab is Al32Ir32, with its lowest 32 atoms held, in a cell of 1.02 nm² by 22.5 Å, with a dipole correction. Its k-mesh is 2×2 shifted for structures and 3×3 for energies, which are extrapolated from a Gaussian smearing of 0.2 eV. Each energy had a search for lower electronic states. rev-vdW-DF2's also tested for a magnet, and the other methods have spin only where it found one. Wavenumbers are with the slab held still, so by the reduced mass the stretch of a bond to one of its atoms is too low, by up to about half where that atom is much the lighter. Reactants and products are each at their lowest found, and apart, from runs that aren't among those timed here. Atoms count as bonded within 1.22 times the sum of their covalent radii plus 0.1 Å, and hollows of different stacking aren't told apart.", "search": "The learned potential PET-MAD began 18 scans and 40 guesses with the bonds half made, and refined the lowest, which it also tried at 24 other places. Another learned potential climbed from 32 copies of the lowest tops. DFT tried 1 of the lowest paths, and a lower one may exist. Moves between sites and conformers are taken to be faster than the step. One calculator jumped between all these structures, which is the likely cause of any warning on its trajectory's energy.", "known_errors": ["Against 15 barriers of small molecules on Ru, Rh, Ir and NiAl, derived from measurements (three are those of functionals that match molecular beams, one of them RPBE), the mean absolute error was 0.41 eV (46% of the mean size) in rev-vdW-DF2, 0.50 (55%) in r²SCAN+rVV10, 0.35 (39%) in optB88-vdW and 0.16 (18%) in RPBE. On average rev-vdW-DF2 put the 7 from the gas 0.56 eV (77%) too low, the 5 splittings on the surface 0.29 eV (31%) too low and the 3 recombinations 0.28 eV (22%) too high. In rev-vdW-DF2, 29 differences between them of over 0.2 eV (0.87 on average) were 58% off, and 86% had the right sign. So rev-vdW-DF2 missed our pass mark (0.2 eV and 25%, with differences under 50% off and 85% right in sign). RPBE met it. Trends between faces are barely tested. No measured case had a halogen, a precursor or a large ligand, or was on Mo or a silicide.", "A random 162 steps were searched again on PET-MAD alone, about three times as hard and from another seed. In rev-vdW-DF2 its top was over 0.1 eV lower (about 14% of a typical barrier) in 24, and that much higher in 11. Only 10 of the lower ones were converged saddles that lead to the products, and those were at most 0.5 eV lower.", "As a test of the program alone, VASP made r²SCAN+rVV10 single points on the same structures for 1099 steps of smaller fragments without spin. Its barriers differed from our DFT code's by a mean 0.004 eV (0.6% of their mean size), and by at most 0.03."], "outcome": "The top is a saddle that was converged on DFT's forces, with a negative curvature along its mode. DFT relaxations from its two sides gave the structures before and after it. Those could stop at 0.05 eV/Å, so either may be a shelf and no true minimum.", "top_above_the_reactants_eV": {"rev-vdW-DF2": 1.03, "r²SCAN+rVV10": 1.03, "optB88-vdW": 1.15, "RPBE": 1.13, "range": "0.12 eV, 11% of their mean size (0.12 eV without RPBE)"}, "reaction_energy_eV": {"rev-vdW-DF2": 0.42, "r²SCAN+rVV10": 0.39, "optB88-vdW": 0.51, "RPBE": 0.5, "range": "0.12 eV, 26% of their mean size (0.12 eV without RPBE)", "signs": "agree"}, "rates": {"about": "By transition-state theory, at kT/h over the highest in free energy of the top and the two sides, with no tunnelling, diffusion or count of equivalent paths. Where two fragments meet, a constant is per site, and is to be multiplied by both coverages. The adsorbate's atoms vibrate harmonically on a rigid slab, with imaginary modes and those under 50 cm⁻¹ raised to that, which understates the entropy of what is loosely bound.", "°C": [200, 300, 400], "forward": {"rev-vdW-DF2_zero_point_change_to_the_top_eV": -0.17, "rev-vdW-DF2_prefactor_over_the_top_at_300_°C_per_s": "7.4e+12", "log10_rate_constant_per_s": {"rev-vdW-DF2": [3.7, 5.4, 6.5], "r²SCAN+rVV10": [3.7, 5.4, 6.6], "optB88-vdW": [2.4, 4.3, 5.6], "RPBE": [2.6, 4.5, 5.8], "range": [1.3, 1.1, 1.0], "range_without_RPBE": [1.3, 1.1, 1.0]}}, "backward": {"rev-vdW-DF2_zero_point_change_to_the_top_eV": -0.01, "rev-vdW-DF2_prefactor_over_the_top_at_300_°C_per_s": "2.7e+12", "log10_rate_constant_per_s": {"rev-vdW-DF2": [6.1, 7.2, 8.0], "r²SCAN+rVV10": [5.8, 6.9, 7.8], "optB88-vdW": [5.7, 6.9, 7.7], "RPBE": [5.9, 7.0, 7.8], "range": [0.4, 0.3, 0.3], "range_without_RPBE": [0.4, 0.3, 0.3]}}}, "in_rev-vdW-DF2": {"apart": {"cyclo[C(CHCH2)CHCHCHCH]*": "C to 1 Ir (×5); C to 1 Al (×2)", "cyclo[C(CCH2)CHCHCHCH]*": "C to 1 Ir (×5); C to 1 Al and 1 Ir; C to 1 Al", "H*": "H to 1 Ir"}, "along_the_path": {"before": {"eV_against_the_top_on_the_structures_mesh": -1.05, "parting_C4–H5_Å": 1.1, "bonded": "C to 1 Ir (×5); C to 1 Al (×2)"}, "top": {"eV_against_the_top_on_the_structures_mesh": 0.0, "parting_C4–H5_Å": 1.63, "bonded": "C to 1 Ir (×5); C to 1 Al and 1 Ir; H to 1 Ir; C to 1 Al"}, "after": {"eV_against_the_top_on_the_structures_mesh": -0.4, "parting_C4–H5_Å": 2.47, "bonded": "C to 1 Ir (×5); C to 1 Al and 1 Ir; H to 1 Ir; C to 1 Al"}}, "at_the_top": {"bonds_to_the_slab_Å": {"C1–Ir(s)": [2.17], "C4–Ir(s)": [2.21], "C4–Al(s)": [2.26], "H5–Ir(s)": [1.67], "C6–Al(s)": [2.19], "C7–Ir(s)": [2.23], "C9–Ir(s)": [2.2], "C11–Ir(s)": [2.27], "C13–Ir(s)": [2.38]}, "own_bonds_Å": {"C1–C4": 1.46, "C4–C6": 1.42, "C6–C7": 1.48, "C7–C9": 1.45, "C9–C11": 1.5, "C6–C13": 1.49, "C11–C13": 1.44}, "bader_charge_e": -0.88, "bader_charges_e": {"C1": -0.09, "C4": -0.29, "C6": -0.23, "C7": -0.16, "C9": -0.11, "C11": -0.1, "C13": -0.12}, "work_function_eV": {"clean": 5.22, "with_it": 4.24}, "d_band_centre_of_the_bonded_atoms_when_clean_eV": -1.69, "largest_move_of_a_slab_atom_Å": 0.28, "wavenumbers_cm-1": "864i 125 159 198 265 286 356 371 424 465 484 521 589 607 645 746 753 803 817 857 896 915 952 980 997 1032 1044 1083 1158 1227 1264 1281 1335 1373 1441 1874 2980 3023 3031 3081 3090 3102", "structure_Å": "C1 0.00 0.00 1.91; H2 0.84 0.32 2.54; H3 -0.94 0.40 2.32; C4 -0.03 -1.42 1.60; H5 -1.57 -1.95 1.68; C6 1.09 -2.25 1.90; C7 1.15 -3.73 1.79; H8 0.33 -4.33 2.21; C9 2.53 -4.14 1.95; H10 2.81 -5.04 2.51; C11 3.38 -2.91 2.03; H12 4.31 -2.91 2.60; C13 2.49 -1.78 2.02; H14 2.77 -0.81 2.44; Ir(s) 0.16 0.49 -0.20; Al(s) 1.10 -1.98 -0.28; Ir(s) -1.49 -1.92 0.01; Ir(s) 1.96 -4.47 -0.15; Ir(s) 3.63 -2.05 -0.05"}}, "run_times": ["a search for a fragment's poses with the learned potential PET-MAD (78 atoms): 376 s on 16 vCPUs (Intel Xeon).", "a search for a step's saddles with the learned potential PET-MAD (78 atoms): 508 s on 16 vCPUs (AMD EPYC).", "rev-vdW-DF2 search for a saddle and its ends in our DFT code, with the learned potential PET-MAD choosing the steps (78 atoms): 219 s on 16 vCPUs (AMD EPYC).", "rev-vdW-DF2 relaxation of a slab in our DFT code (64 atoms): 18 s on 16 vCPUs (AMD EPYC).", "rev-vdW-DF2 single point on a slab in our DFT code, with a search for lower electronic states, 3 runs (64 to 78 atoms): 18 to 178 s each on 16 vCPUs (AMD EPYC).", "r²SCAN+rVV10 single point on a slab in our DFT code, with a search for lower electronic states, 2 runs (64 to 78 atoms): 67 to 225 s each on 16 vCPUs (AMD EPYC, Intel Xeon).", "optB88-vdW single point on a slab in our DFT code, with a search for lower electronic states, 2 runs (64 to 78 atoms): 24 to 28 s each on 16 vCPUs (AMD EPYC).", "RPBE single point on a slab in our DFT code, with a search for lower electronic states, 2 runs (64 to 78 atoms): 18 to 26 s each on 16 vCPUs (AMD EPYC).", "searches for saddles and their ends with a learned potential, and not DFT (78 atoms): 30 s on one shared H100.", "rev-vdW-DF2 force constants of an adsorbate by finite differences in our DFT code, 3 runs (78 atoms): 262 to 842 s each on 16 vCPUs (AMD EPYC, Intel Xeon)."]}